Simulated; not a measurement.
{"material": "amorphous H₄₀Si₃₂C₂₈ at 1.766 g/cm³", "family": "covalent amorphous films", "design": {"base": "Si", "second": "H", "second_percent": 40, "third": "C", "third_percent": 28, "fourth": null, "fourth_percent": 0, "packing": 80}, "nominal_atomic_percent": {"C": 28.0, "H": 40.0, "Si": 32.0}, "method": "One cell of this glass, which learned potentials quenched from the melt and DFT then relaxed. One cell's values scatter about the glass's. Springs hindered gas molecules from forming while it was hot, and where there is Si they also hinder any O from bonding to C or H. The density is an input. So fast a quench leaves far more dangling bonds than a real film has, and the composition may really crystallise or unmix. VASP then calculated the cells in r²SCAN+rVV10 at one k-point, without spin. A cell counts as relaxed if no force is over 0.15 eV/Å. A learned potential proposes how the ions follow a strain or a field, and directions in which it slides are pinned. That can leave one cell's modulus a fifth too high. The moduli are Voigt's averages, an upper bound. Neighbours are counted within 0.4 Å of the sum of their covalent radii but not across four-membered rings, and their means are over the atoms other than hydrogen. The mean bond length averages each kind of bond's median, and leaves out bonds to hydrogen. The formation energy is from the elements' crystals and molecules, whose runs had their own cutoff and k-meshes, with no correction. The electrons' responses are plain r²SCAN's. The spectrum is of independent electrons on a finer mesh, with the empty bands raised by HSE06's shift. The index is at 633 nm, from ε∞ in a finite field, with that spectrum's dispersion. A defect's absorption can pull a cell's index below √ε∞.", "check_against_measurements": {"summary": "Against measurements on deposited films, at their measured densities, this method's mean error, and its root-mean-square error in a change, were: Young's modulus 15% high and 31% (9 cases, and 4 with no value); index 31% high and 76% (10 cases, and 7 with no value); dielectric constant κ 4% low and 23% (13 cases, and 1 with no value). Over amorphous materials of all sorts, they were 1% high and 2% for 50 bond lengths, and 1% high and 13% for 53 coordination numbers. The index did no better than predicting no change. No formation energy or thermal conductivity was compared.", "properties": {"Young's modulus": {"bar": "missed, with an error in a change of 31%, against a bar of 22% and 143% for predicting no change", "least_change_taken_as_resolved": "37%"}, "dielectric constant κ": {"bar": "missed, with an error in a change of 23%, against a bar of 15% and 40% for predicting no change", "least_change_taken_as_resolved": "27%"}, "mean bond length": {"bar": "missed, with an error in a change of 2.7% among films, against a bar of 2% and 22% for predicting no change", "least_change_taken_as_resolved": "4%"}, "mean coordination number": {"bar": "missed, with an error in a change of 13% (15% among films), against a bar of 10% and 69% for predicting no change", "least_change_taken_as_resolved": "17%"}}, "failed": {"refractive index": "an error in a change of 76%, against a bar of 3.5% and 18% for predicting no change"}}, "atoms_in_the_cell": {"C": 39, "H": 56, "Si": 45}, "density_g_per_cm3": 1.766, "youngs_modulus_gpa": 59.754, "mean_coordination": 3.929, "mean_bond_length_angstrom": 1.883, "formation_energy_ev_per_atom": 0.022, "pressure_gpa": -0.582, "bulk_modulus_gpa": 36.72, "shear_modulus_gpa": 24.314, "hse06_gap_between_levels_at_gamma_ev": 0.056, "failures": ["It gave no response to a field. Its gap in r²SCAN is under 0.25 eV, which is too narrow for a finite field."], "structure_from_the_learned_potential": {"cubic_cell_side_angstrom": 11.892, "positions_angstrom": {"C": [[9.837, 0.803, 1.402], [7.879, 2.43, 4.536], [10.248, 5.875, 10.479], [1.017, 6.79, 9.275], [5.723, 2.486, 10.37], [2.224, 9.196, 10.975], [9.231, 5.578, 4.618], [8.744, 9.998, 10.124], [0.814, 6.442, 0.44], [1.241, 4.004, 7.519], [6.87, 11.849, 8.771], [11.24, 5.856, 7.01], [7.112, 0.12, 11.851], [3.766, 7.803, 9.066], [9.231, 1.158, 10.246], [9.631, 6.822, 1.63], [7.533, 7.222, 11.255], [6.263, 4.738, 5.546], [9.729, 0.649, 7.237], [10.259, 3.392, 8.589], [10.273, 0.276, 4.352], [0.468, 2.042, 2.963], [7.239, 2.368, 7.524], [5.742, 9.658, 10.747], [7.567, 2.769, 1.281], [10.722, 2.94, 11.82], [7.479, 11.52, 5.672], [0.846, 3.976, 10.441], [2.432, 6.749, 6.508], [7.593, 4.7, 9.509], [7.375, 0.159, 2.954], [0.055, 5.43, 3.364], [1.919, 3.816, 1.352], [9.928, 3.685, 2.788], [11.478, 11.314, 11.028], [11.177, 8.375, 11.233], [8.768, 9.776, 0.858], [0.112, 6.725, 4.251], [10.805, 3.085, 5.488]], "H": [[0.94, 8.97, 1.529], [4.37, 0.008, 11.413], [5.624, 5.004, 11.393], [0.111, 11.299, 2.417], [1.526, 9.253, 8.244], [4.81, 4.727, 9.204], [5.672, 5.108, 6.39], [6.161, 9.728, 4.017], [2.986, 5.924, 6.038], [2.812, 4.042, 0.744], [3.826, 6.723, 9.265], [5.57, 4.74, 4.695], [2.823, 1.241, 1.736], [8.227, 4.939, 0.402], [7.224, 3.799, 1.355], [7.97, 10.55, 5.847], [4.647, 2.346, 10.544], [10.635, 9.158, 2.733], [10.379, 11.1, 4.582], [1.251, 1.671, 11.801], [6.481, 6.972, 11.076], [4.297, 7.503, 11.712], [4.41, 10.655, 8.585], [3.686, 9.215, 6.693], [6.284, 9.236, 8.057], [4.67, 1.478, 8.081], [5.118, 7.287, 6.689], [2.133, 11.83, 10.172], [3.162, 2.687, 3.559], [0.861, 1.721, 8.984], [4.942, 11.798, 4.354], [8.4, 8.576, 3.337], [8.571, 7.158, 8.766], [2.334, 1.967, 5.972], [0.341, 0.837, 6.22], [2.576, 8.06, 4.097], [7.724, 6.87, 6.469], [1.946, 11.389, 0.655], [8.888, 9.717, 9.08], [10.02, 7.98, 5.702], [5.136, 10.619, 1.378], [11.722, 7.55, 3.57], [8.699, 2.08, 10.523], [5.375, 2.158, 5.578], [8.597, 4.588, 6.938], [10.567, 8.117, 8.506], [6.865, 7.043, 4.265], [3.756, 3.825, 6.483], [11.395, 11.344, 9.926], [6.926, 6.278, 1.934], [5.197, 1.724, 0.929], [2.982, 2.721, 9.273], [5.54, 2.338, 3.104], [2.536, 6.186, 2.534], [0.912, 8.832, 5.629], [1.994, 4.121, 4.916]], "Si": [[11.252, 4.05, 7.055], [10.084, 5.512, 2.923], [2.364, 3.431, 6.173], [7.988, 6.294, 0.895], [1.349, 5.472, 1.992], [10.771, 4.066, 10.277], [1.56, 3.048, 9.03], [1.5, 10.981, 11.206], [10.568, 6.594, 5.542], [10.16, 9.899, 11.333], [8.467, 0.607, 4.423], [10.532, 1.006, 11.583], [7.987, 11.712, 10.219], [9.97, 1.614, 8.643], [5.506, 11.077, 0.013], [9.264, 3.657, 4.535], [8.43, 6.218, 9.912], [7.537, 6.11, 5.209], [7.581, 9.074, 11.266], [11.216, 0.627, 2.757], [5.952, 4.32, 10.099], [6.287, 11.189, 4.233], [11.129, 7.317, 9.596], [10.782, 6.759, 0.171], [6.628, 2.913, 5.841], [9.468, 2.671, 1.366], [2.008, 8.348, 9.318], [5.815, 10.327, 8.946], [6.003, 1.625, 8.722], [8.286, 11.57, 1.39], [11.603, 3.493, 3.733], [6.97, 2.015, 2.912], [0.972, 8.328, 0.189], [1.562, 7.606, 5.086], [3.845, 7.833, 7.206], [2.174, 2.339, 2.499], [9.355, 8.629, 2.209], [0.702, 3.029, 0.169], [8.331, 3.789, 8.171], [4.16, 8.614, 10.73], [10.84, 1.197, 5.869], [1.131, 5.692, 10.702], [6.437, 1.842, 0.103], [7.884, 0.537, 7.244], [1.068, 5.916, 7.556]]}}, "structure_relaxed_by_dft": {"cubic_cell_side_angstrom": 11.892, "positions_angstrom": {"C": [[9.844, 0.789, 1.403], [7.877, 2.43, 4.53], [10.241, 5.888, 10.485], [1.025, 6.8, 9.281], [5.756, 2.502, 10.37], [2.239, 9.203, 10.981], [9.212, 5.571, 4.596], [8.746, 10.004, 10.12], [0.826, 6.448, 0.458], [1.242, 4.028, 7.513], [6.858, 11.844, 8.781], [11.232, 5.849, 6.969], [7.113, 0.129, 11.857], [3.768, 7.814, 9.057], [9.233, 1.167, 10.256], [9.642, 6.813, 1.636], [7.546, 7.222, 11.248], [6.252, 4.726, 5.531], [9.747, 0.633, 7.279], [10.262, 3.398, 8.597], [10.268, 0.27, 4.36], [0.462, 2.049, 3.036], [7.251, 2.363, 7.513], [5.747, 9.641, 10.781], [7.586, 2.777, 1.286], [10.734, 2.938, 11.816], [7.497, 11.512, 5.682], [0.856, 4.004, 10.431], [2.408, 6.765, 6.508], [7.598, 4.715, 9.474], [7.362, 0.155, 2.96], [0.054, 5.419, 3.376], [1.906, 3.791, 1.358], [9.952, 3.655, 2.796], [11.492, 11.319, 11.034], [11.192, 8.389, 11.258], [8.763, 9.772, 0.856], [0.105, 6.729, 4.242], [10.797, 3.059, 5.516]], "H": [[0.964, 8.992, 1.548], [4.396, 0.044, 11.35], [5.623, 5.039, 11.371], [0.141, 11.31, 2.45], [1.499, 9.281, 8.25], [4.828, 4.741, 9.163], [5.656, 5.107, 6.372], [6.179, 9.701, 4.036], [2.944, 5.932, 6.027], [2.804, 3.998, 0.742], [3.796, 6.731, 9.264], [5.553, 4.703, 4.677], [2.807, 1.209, 1.743], [8.255, 4.921, 0.381], [7.242, 3.811, 1.381], [8.021, 10.554, 5.847], [4.677, 2.352, 10.544], [10.647, 9.185, 2.736], [10.345, 11.086, 4.587], [1.277, 1.676, 11.775], [6.488, 6.974, 11.083], [4.29, 7.467, 11.71], [4.396, 10.632, 8.634], [3.733, 9.205, 6.662], [6.292, 9.223, 8.079], [4.669, 1.505, 8.097], [5.109, 7.234, 6.663], [2.13, 11.844, 10.153], [3.135, 2.645, 3.606], [0.812, 1.744, 8.972], [4.925, 11.744, 4.365], [8.422, 8.563, 3.361], [8.58, 7.13, 8.705], [2.335, 1.969, 6.01], [0.352, 0.821, 6.228], [2.565, 8.071, 4.089], [7.683, 6.882, 6.429], [1.969, 11.426, 0.653], [8.871, 9.746, 9.064], [10.006, 8.008, 5.689], [5.095, 10.682, 1.383], [11.726, 7.547, 3.541], [8.704, 2.093, 10.544], [5.365, 2.137, 5.592], [8.643, 4.615, 6.936], [10.594, 8.121, 8.521], [6.844, 7.027, 4.203], [3.749, 3.871, 6.418], [11.396, 11.328, 9.926], [6.934, 6.25, 1.918], [5.199, 1.749, 0.926], [2.973, 2.708, 9.279], [5.536, 2.376, 3.076], [2.547, 6.154, 2.563], [0.889, 8.862, 5.608], [1.93, 4.073, 4.882]], "Si": [[11.256, 4.036, 7.069], [10.076, 5.495, 2.918], [2.354, 3.441, 6.164], [8.002, 6.279, 0.882], [1.358, 5.463, 1.997], [10.773, 4.084, 10.282], [1.553, 3.055, 9.023], [1.517, 10.997, 11.207], [10.528, 6.616, 5.515], [10.158, 9.906, 11.334], [8.459, 0.605, 4.424], [10.539, 0.997, 11.578], [7.984, 11.72, 10.228], [9.999, 1.617, 8.679], [5.497, 11.095, 0.008], [9.261, 3.642, 4.556], [8.442, 6.248, 9.903], [7.502, 6.11, 5.17], [7.582, 9.076, 11.266], [11.185, 0.599, 2.767], [5.945, 4.33, 10.089], [6.288, 11.165, 4.252], [11.152, 7.344, 9.638], [10.786, 6.769, 0.176], [6.617, 2.904, 5.837], [9.479, 2.653, 1.364], [2.01, 8.369, 9.314], [5.813, 10.312, 8.971], [6.011, 1.628, 8.729], [8.272, 11.561, 1.392], [11.616, 3.524, 3.817], [6.967, 2.016, 2.91], [0.991, 8.343, 0.21], [1.546, 7.63, 5.081], [3.857, 7.824, 7.193], [2.194, 2.325, 2.5], [9.366, 8.633, 2.216], [0.718, 3.038, 0.118], [8.35, 3.775, 8.143], [4.166, 8.596, 10.739], [10.84, 1.174, 5.883], [1.146, 5.717, 10.711], [6.451, 1.859, 0.109], [7.885, 0.509, 7.264], [1.072, 5.935, 7.574]]}}, "run_times": ["melt and quenches on learned NEPs in LAMMPS, and an anneal on PET-MAD-S 1.6, 6 runs (139 to 141 atoms): 8,846 to 10,438 s each on 4 vCPUs (AMD EPYC).", "r²SCAN+rVV10 relaxation in VASP, 5 runs (139 to 141 atoms): 465 to 1,051 s each on 16 vCPUs (AMD EPYC, Intel Xeon).", "r²SCAN response to a field in VASP, 3 runs (139 to 141 atoms): 1,261 to 2,030 s each on 16 vCPUs (AMD EPYC).", "r²SCAN+rVV10 force constants in VASP, 3 runs (139 to 141 atoms): 576 to 1,554 s each on 16 vCPUs (AMD EPYC, Intel Xeon).", "r²SCAN+rVV10 elastic constants in VASP, 5 runs (139 to 141 atoms): 1,186 to 2,214 s each on 16 vCPUs (AMD EPYC, Intel Xeon).", "HSE06 levels in VASP, 4 runs (139 to 141 atoms): 132 to 2,102 s each on 16 vCPUs (AMD EPYC).", "r²SCAN optical spectrum in VASP, 4 runs (139 to 141 atoms): 489 to 947 s each on 16 vCPUs (AMD EPYC, Intel Xeon).", "r²SCAN response to a field in VASP, with no result: 164 s on 16 vCPUs (AMD EPYC)."]}